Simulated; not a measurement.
{"material": "A free film of polar orthorhombic (Pca2₁) HfO2 with (011) faces, 12 layers of cations thick, in a 1×2 cell, at its crystal's own lattice, with 1 × (O²⁻ added on the polarisation's positive face and O²⁻ taken off on its negative one) in the cell", "series": ["A free film of polar orthorhombic (Pca2₁) HfO2 with (011) faces, in a 1×2 cell, at its crystal's own lattice, with 1 × (O²⁻ added on the polarisation's positive face and O²⁻ taken off on its negative one) in the cell. What changes is the thickness.", "A free film of a compound in the phase polar orthorhombic (Pca2₁) with (011) faces, 12 layers of cations thick, in a 1×2 cell, at its crystal's own lattice, with 1 × (O²⁻ added on the polarisation's positive face and O²⁻ taken off on its negative one) in the cell. What changes is the compound."], "method": "Plane-wave PAW DFT in VASP 6.6.1, with static nuclei and a 600 eV cutoff, on a neutral periodic film of Hf48O96 with 14 Å of vacuum and a dipole correction. It was cut from the crystal's r²SCAN+rVV10 structure (indexed on a cell of 5.225, 5.015 and 5.038 Å at 90.0°, 90.0° and 90.0°), with a face of 5.225 × 14.217 Å at 90.0°. Energies are on a 2×1 k-mesh that is shifted off Γ. Levels are on a 2×1 one with Γ, which can miss a band's edge, and so are HSE06's energies, as differences from r²SCAN+rVV10's. One-shot HSE06 is HSE06's energy and levels on r²SCAN+rVV10's orbitals, without self-consistency. There is no vibrational energy, substrate or electrode. The learned potential PET-MAD, with an electrostatic term of ours, relaxed 738 arrangements of a face on 1 cut of the crystal, with the inside held, and then 42 whole films. It also relaxed 3 starts made from the forms that like films take at another thickness or strain, in a smaller cell or in a like compound. With steps from PET-MAD, r²SCAN+rVV10 relaxed 6 structures, and this is the lowest that keeps the phase. The others ended +0.02, +0.13, +0.14, +0.16 and +0.17 eV from it. No larger cell was searched, and no other phase unless this film or a like one fell into it. Its cations were cut only as they can be in the face's smallest cell. Every atom was free, with no symmetry. The other functionals' values are single points on that structure and on its crystal's. By our own marks, a film keeps its phase if at most a twentieth of its middle layers' bonds break, as few are new, and as vectors they lie within 0.35 Å of the crystal's on average. A bond that moves by over 1.2 Å counts as broken.", "known_errors": ["We have no measured energy for this sort of ending.", "The crystals' ionisation energies in HSE06, one-shot or self-consistent, against 9 from photoemission on oxides and GaN: 7% off on average (our mark is 10%), and 3 are too large in size; the changes between them are 71% off (mark 50%), and 24 of 27 go the right way. This missed our marks.", "A search with twice the effort, from another seed, found a lower form, by over 0.02 J/m², in 3 of 34 films with an ending or moved ions that keep their phase. The largest gain was 0.09 J/m², or 8% of their mean surface energy.", "The records give the forms so found, but a film with no such start may have missed as much.", "In PBEsol, Quantum ESPRESSO's energies for each area differ from VASP's by 1.1% on average, in 82 of our bare films.", "On average over the 348 of our bare HfO2 films that had both, one-shot HSE06 differs from self-consistent HSE06 by 0.3% in the energy for each area, +0.05 eV (+0.6%) in the ionisation energy and +0.13 eV (+2.5%) in the gap.", "Another code, our DFT code, with its own PAW files, puts the polar, antipolar and tetragonal crystals' r²SCAN+rVV10 energies over the monoclinic's within 2.1 meV per cation of VASP's, and within 3.5%."], "doubts": ["Some of these results are doubtful; see the notes after them."], "thickness_at_the_crystal's_density_nm": 2.13, "r²SCAN+rVV10_phase": "Of the 162 bonds that its middle has as cut, it has broken 0, and it has made 0 new. As vectors they lie 0.04 Å from the crystal's. The coordination there is 6.8. So it keeps its phase.", "energies": {"about": "The film's energy over that of its crystal, for the area of its two faces, so it's their mean.", "surface_energy_J_per_m2": {"r²SCAN+rVV10": 1.993, "r²SCAN": 1.739, "PBEsol": 1.614, "LDA": 1.849, "one-shot HSE06": 1.601, "spread_as_percent_of_the_main_value": 20}, "the_compound's_usual_phase": "monoclinic (P2₁/c)", "the_film's_energy_over_that_phase's_crystal_meV_per_cation": {"r²SCAN+rVV10": 429.7, "r²SCAN": 397.5, "PBEsol": 371.8, "LDA": 405.8, "one-shot HSE06": 381.2}, "its_own_crystal's_part_of_that_meV_per_cation": {"r²SCAN+rVV10": 44.8, "r²SCAN": 61.7, "PBEsol": 60.0, "LDA": 48.6, "one-shot HSE06": 71.9}, "energy_of_the_change_from_the_bare_film_eV": {"for": "each pair of charges", "r²SCAN+rVV10": -3.017, "r²SCAN": -2.831, "PBEsol": -2.808, "LDA": -2.76, "one-shot HSE06": -2.527, "methods_agree_on_the_sign": "yes"}}, "r²SCAN+rVV10_stress": {"about": "The film's stress beyond its crystal's, as the mean of its two faces. It's positive where a face would shrink, and x is along the cell's first axis.", "surface_stress_N_per_m": {"xx": -0.61, "yy": 5.77, "xy": -0.28}}, "r²SCAN+rVV10_polarisation": {"the_crystal's_bound_charge_by_formal_charges": "1.82 e on each face of the cell (39 μC/cm²), positive on the bottom", "opposite_charge_of_the_moved_ions_e": 2, "cations'_mean_shift_against_the_anions_along_x_y_and_the_normal_A": {"in_the_crystal": [0.0, 0.204, -0.203], "in_the_film's_middle": [-0.001, 0.206, -0.219]}, "about_that_shift": "The film's is the crystal's, plus the mean change in each middle cation's offset from the centre of the 8 anions that are its nearest in the unstrained crystal.", "that_shift_in_the_middle_along_the_crystal's_as_percent_of_it": 105}, "levels_eV": {"the_top's_vacuum_over_the_bottom's": {"r²SCAN+rVV10": 0.02, "r²SCAN": 0.02, "PBEsol": 0.03, "LDA": 0.05}, "about_the_edges": "Against the vacuum beside each face. The film's own edges are its last filled and first empty levels, wherever in the film they lie. The crystal's edges are those of the bulk, placed by the mean potential at the middle layers' cations, so they leave out surface states and confinement.", "the_film's_own_edges": {"r²SCAN+rVV10": {"top": {"ionisation_energy": 5.8, "electron_affinity": 2.22}, "bottom": {"ionisation_energy": 5.78, "electron_affinity": 2.21}, "gap": 3.57}, "one-shot HSE06": {"top": {"ionisation_energy": 6.55, "electron_affinity": 1.85}, "bottom": {"ionisation_energy": 6.53, "electron_affinity": 1.84}, "gap": 4.69}}, "the_crystal's_edges": {"r²SCAN+rVV10": {"top": {"ionisation_energy": 6.47, "electron_affinity": 1.46}, "bottom": {"ionisation_energy": 6.45, "electron_affinity": 1.44}, "gap": 5.01}, "one-shot HSE06": {"top": {"ionisation_energy": 7.22, "electron_affinity": 0.95}, "bottom": {"ionisation_energy": 7.2, "electron_affinity": 0.93}, "gap": 6.27}}, "change_in_the_crystal's_ionisation_energy_from_the_bare_film_as_the_faces'_mean": {"r²SCAN+rVV10": 0.02, "one-shot HSE06": 0.02, "methods_agree_on_the_sign": "too close to tell"}}, "r²SCAN+rVV10_structure": {"about": "Coordinations are Hoppe's effective ones, with their weighted bond lengths. An anion's charge is Bader's, with its hydrogens'. A face's anions are those down to 1.2 Å under its outer layer of cations.", "space_group_within_0.05_A": "P1", "its_cut_leaves_two_like_faces": false, "the_crystal": {"coordination": 6.8, "bond_A": 2.131, "bader_charge_e": 2.66, "anions": ["8 O on 3 cations at 2.10 Å, -1.32 e", "8 O on 4 cations at 2.17 Å, -1.34 e"]}, "layers_of_cations_from_the_top": {"coordination": [5.0, 6.4, 6.6, 6.8, 6.8, 6.8, 6.8, 6.8, 6.8, 6.9, 6.8, 5.2], "bond_A": [2.058, 2.125, 2.127, 2.13, 2.131, 2.132, 2.131, 2.131, 2.135, 2.143, 2.143, 2.068], "bader_charge_e": [2.59, 2.65, 2.65, 2.66, 2.66, 2.66, 2.66, 2.66, 2.66, 2.66, 2.65, 2.58]}, "spacings_between_them_A": [1.605, 1.865, 1.755, 1.79, 1.769, 1.783, 1.764, 1.787, 1.737, 1.867, 1.479], "their_changes_from_the_crystal's_percent": [-9.7, 5.0, -1.2, 0.8, -0.5, 0.3, -0.7, 0.6, -2.3, 5.1, -16.8], "each_face's_anions_and_any_foreign_ones_inside": {"top": ["3 O on 2 cations at 2.01 Å, -1.27 e", "6 O on 3 cations at 2.11 Å, -1.31 e"], "bottom": ["2 O on 2 cations at 2.01 Å, -1.29 e", "6 O on 3 cations at 2.13 Å, -1.31 e"]}, "cell_A": [[5.225, 0.0, 0.0], [0.0, 14.217, 0.0], [0.0, 0.0, 35.0]], "fractional_positions": {"O": "0.5115 0.4807 0.8000; 0.4000 0.9865 0.7991; 0.2445 0.2454 0.7884; 0.2825 0.7425 0.7851; 0.8610 0.9310 0.7816; 0.7201 0.2307 0.7791; 0.7499 0.7207 0.7786; 0.1346 0.5954 0.7502; 0.1217 0.1052 0.7470; 0.2026 0.3786 0.7384; 0.2399 0.8729 0.7342; 0.6320 0.0737 0.7335; 0.6393 0.5693 0.7308; 0.7227 0.3693 0.7307; 0.7321 0.8472 0.7237; 0.3598 0.2349 0.7016; 0.3597 0.7275 0.6981; 0.8522 0.2063 0.6852; 0.8760 0.6887 0.6843; 0.2653 0.0006 0.6837; 0.2672 0.5001 0.6826; 0.7586 0.9812 0.6760; 0.7603 0.4777 0.6717; 0.1310 0.3571 0.6475; 0.1270 0.8566 0.6470; 0.2297 0.1294 0.6342; 0.6281 0.8165 0.6330; 0.6244 0.3201 0.6322; 0.2375 0.6260 0.6314; 0.7318 0.1093 0.6259; 0.7387 0.6067 0.6229; 0.3666 0.9830 0.5977; 0.3715 0.4815 0.5957; 0.8642 0.9475 0.5829; 0.2616 0.2533 0.5822; 0.2639 0.7526 0.5817; 0.8690 0.4436 0.5808; 0.7619 0.2327 0.5737; 0.7646 0.7331 0.5735; 0.1282 0.1082 0.5468; 0.1280 0.6068 0.5460; 0.2337 0.8790 0.5317; 0.6285 0.0726 0.5317; 0.2347 0.3784 0.5306; 0.6296 0.5697 0.5304; 0.7341 0.8587 0.5233; 0.7349 0.3576 0.5218; 0.3705 0.7329 0.4958; 0.3674 0.2333 0.4955; 0.2602 0.0057 0.4813; 0.8705 0.6945 0.4805; 0.8672 0.1970 0.4804; 0.2618 0.5039 0.4797; 0.7604 0.9846 0.4727; 0.7628 0.4830 0.4708; 0.1279 0.8592 0.4455; 0.1257 0.3580 0.4448; 0.6329 0.8217 0.4310; 0.2419 0.6295 0.4296; 0.2324 0.1312 0.4294; 0.6241 0.3205 0.4286; 0.7332 0.1104 0.4216; 0.7388 0.6079 0.4202; 0.3727 0.9849 0.3969; 0.3770 0.4815 0.3953; 0.2574 0.7574 0.3804; 0.8660 0.9540 0.3793; 0.8823 0.4372 0.3780; 0.2636 0.2549 0.3774; 0.7644 0.7357 0.3711; 0.7575 0.2326 0.3698; 0.1116 0.6039 0.3502; 0.1310 0.1091 0.3420; 0.2484 0.8888 0.3327; 0.6118 0.5535 0.3303; 0.6116 0.0674 0.3264; 0.2392 0.3786 0.3245; 0.7423 0.8612 0.3223; 0.7350 0.3558 0.3166; 0.4147 0.7196 0.3088; 0.9083 0.6589 0.2837; 0.8445 0.1859 0.2827; 0.3035 0.2369 0.2792; 0.2620 0.5127 0.2768; 0.2427 0.9984 0.2727; 0.0997 0.8189 0.2710; 0.7503 0.4869 0.2660; 0.7371 0.9789 0.2660; 0.6034 0.7758 0.2432; 0.6788 0.3096 0.2316; 0.1666 0.3776 0.2282; 0.2518 0.6405 0.2250; 0.2456 0.1209 0.2202; 0.7630 0.1146 0.2173; 0.7725 0.6168 0.2139; 0.0153 0.8780 0.2000", "Hf": "0.4402 0.1135 0.7790; 0.4782 0.6155 0.7779; 0.4891 0.3512 0.7771; 0.5287 0.8599 0.7766; 0.0017 0.2427 0.7374; 0.0273 0.7419 0.7374; 0.9571 0.9790 0.7310; 0.9680 0.4894 0.7213; 0.4607 0.8690 0.6807; 0.4634 0.3657 0.6799; 0.5261 0.1134 0.6781; 0.5344 0.6154 0.6753; 0.0293 0.9968 0.6318; 0.0351 0.4963 0.6276; 0.9690 0.7367 0.6271; 0.9618 0.2381 0.6270; 0.4637 0.1217 0.5799; 0.4681 0.6226 0.5782; 0.5313 0.8635 0.5763; 0.5302 0.3624 0.5743; 0.0314 0.2477 0.5286; 0.0320 0.7475 0.5286; 0.9636 0.9892 0.5258; 0.9661 0.4886 0.5236; 0.4634 0.8738 0.4786; 0.4652 0.3731 0.4768; 0.5297 0.1148 0.4743; 0.5333 0.6140 0.4732; 0.0309 0.9999 0.4282; 0.0351 0.4989 0.4258; 0.9699 0.7386 0.4236; 0.9617 0.2406 0.4236; 0.4668 0.1204 0.3761; 0.5333 0.8653 0.3751; 0.4678 0.6256 0.3748; 0.5319 0.3675 0.3710; 0.0281 0.2515 0.3278; 0.0406 0.7473 0.3261; 0.9565 0.9910 0.3223; 0.9600 0.4952 0.3222; 0.4625 0.8659 0.2816; 0.4699 0.3765 0.2706; 0.5397 0.6264 0.2684; 0.5191 0.1119 0.2644; 0.0014 0.2361 0.2341; 0.0355 0.5210 0.2299; 0.9667 0.7484 0.2268; 0.0065 0.0025 0.2253"}}, "notes_on_the_results": {"doubts": ["The bare film that its change counts from is only metastable, 0.36 J/m² over one that has left the phase, in r²SCAN+rVV10."]}, "run_times": ["a crystal's r²SCAN+rVV10 relaxation in VASP, with steps from PET-MAD (12 atoms): 430 s on 8 vCPUs (AMD EPYC).", "a search of the faces with the learned potential PET-MAD, 5 runs (72 to 144 atoms): 330 to 968 s each on 16 vCPUs (AMD EPYC, Intel Xeon).", "a film's r²SCAN+rVV10 relaxation in VASP, with steps from PET-MAD, 6 runs (144 atoms): 2,022 to 3,044 s each on 32 vCPUs (AMD EPYC, Intel Xeon).", "relaxations with the learned potential PET-MAD, 4 runs (72 to 144 atoms): 80 to 130 s each on 8 vCPUs (AMD EPYC).", "a film's single points in VASP, in r²SCAN+rVV10, r²SCAN, PBEsol and the LDA, with Bader's charges by critic2 (144 atoms): 7,544 s on 32 vCPUs (Intel Xeon).", "a film's one-shot HSE06 single point in VASP, after one in r²SCAN+rVV10 (144 atoms): 3,677 s on 32 vCPUs (Intel Xeon).", "a crystal's single points in VASP, in r²SCAN+rVV10, r²SCAN, PBEsol and the LDA, with Bader's charges by critic2, 2 runs (12 to 24 atoms): 176 to 388 s each on 16 vCPUs (AMD EPYC).", "a crystal's one-shot HSE06 single point in VASP, after one in r²SCAN+rVV10 (24 atoms): 172 s on 16 vCPUs (AMD EPYC).", "a crystal's single points in VASP, in r²SCAN+rVV10, r²SCAN, PBEsol and the LDA, with Bader's charges by critic2, 2 runs (12 atoms): 138 to 257 s each on 8 vCPUs (AMD EPYC, Intel Xeon).", "a crystal's one-shot HSE06 single point in VASP, after one in r²SCAN+rVV10, 3 runs (12 atoms): 124 to 135 s each on 8 vCPUs (AMD EPYC, Intel Xeon).", "a crystal's r²SCAN+rVV10 relaxation in VASP, with steps from PET-MAD (12 atoms): 473 s on 16 vCPUs (AMD EPYC).", "a film's r²SCAN+rVV10 relaxation in VASP, with steps from PET-MAD, 10 runs (72 atoms): 694 to 4,775 s each on 16 vCPUs (AMD EPYC, Intel Xeon).", "a film's single points in VASP, in r²SCAN+rVV10, r²SCAN, PBEsol and the LDA, with Bader's charges by critic2 (72 atoms): 2,604 s on 16 vCPUs (Intel Xeon).", "a film's one-shot HSE06 single point in VASP, after one in r²SCAN+rVV10 (72 atoms): 1,988 s on 16 vCPUs (AMD EPYC)."]}